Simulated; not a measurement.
{"formula": "AgMg2InS4", "space_group": "I-42m", "property": "band gap under pressure", "method": {"name": "r²SCAN, from cells of slightly less and more volume with the shape and atoms relaxed, at 0 K", "program": "dft", "known_error": "In our tests of r²SCAN on nine mostly stiff crystals without moments, the gap's dE/d ln V was on average 1.0 eV from the measured one and its dE/dP 7 meV per GPa, though a soft crystal's error per GPa can be many times that."}, "notes": ["The remaining notes are on the crystal's structure and ground state.", "r²SCAN puts Cu's and Ag's filled d levels too high, so such a compound's gap is typically 0.6 to 1.1 eV too narrow, and can close."], "values": {"gap_slope_with_pressure_meV_per_GPa": 48.1, "gap_slope_with_log_volume_eV": -2.85, "least_direct_gap_slope_with_log_volume_eV": -2.85, "hydrostatic_bulk_modulus_GPa": 59.2}, "structure": {"cell": {"a": 5.796, "c": 11.246}, "sites": [["Ag", "2a", 0, 0, 0], ["Mg", "4d", 0, 0.5, 0.25], ["In", "2b", 0, 0, 0.5], ["S", "8i", 0.2429, 0.2429, 0.3698]], "relaxed_in": "r²SCAN", "starting_structure": "a calculated one from the Alexandria database"}, "ground_state": {"method": "r²SCAN", "program": "dft", "energy_above_hull_meV_per_atom": 15, "band_gap_eV": 2.22, "magnetic_order": "none"}, "notes_on_the_results": {"notes": ["With 2% less and more volume (steps of 0.02 in ln V), and the shape and atoms relaxed, the pressure changes by +1.23 and −1.14 GPa, which is a bulk modulus of 59.2 GPa. Each 1% of volume changes a by 0.31% and c by 0.38%.", "The r²SCAN gap changes by +57 meV when squeezed and by −57 meV when stretched, so dE/d ln V is −2.85 eV and dE/dP is 48.1 meV per GPa.", "The gap stays direct, so the least direct gap has nearly the same slope."]}, "run_times": {"this_property": ["r²SCAN relaxation in a fixed cell, 5 runs (8 atoms, 200 k-points): from 11 s (1 step) to 21 s (3 steps) on 4 vCPUs (AMD EPYC), summing to 81 s.", "r²SCAN single point with band energies, 3 runs (8 atoms, 75 k-points, bands at 37 k-points): 8 to 11 s each on 4 vCPUs (AMD EPYC), summing to 27 s.", "Together these used 7.2 vCPU-minutes."]}}